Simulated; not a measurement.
{"formula": "HfSnMoO6", "space_group": "P4_2nm", "property": "effective masses", "method": {"name": "r²SCAN without spin–orbit coupling or phonons, as the bare bands' conductivity masses, averaged over each edge's carriers at 300 K", "program": "The DFT code and BoltzTraP2 26.3.1", "known_error": "We have no test on magnets or on bands as narrow as its electrons' and holes', whose masses depend strongly on the functional, and whose real carriers often hop as small polarons."}, "notes": ["A carrier's mass is the harmonic mean over directions.", "The distance to the next band is the least at one k-point, among the states within 0.1 eV of the edge.", "Spin–orbit coupling on its heavy atoms can change the masses markedly.", "The moments are held in their order, which a real crystal may have lost at 300 K. Another order, even of nearly the same energy, can halve or double a heavy mass.", "Values are capped at 50 mₑ. A heavier mass is only rough, and the interpolation's noise can make it far too light.", "The remaining notes are on the crystal's structure and ground state.", "r²SCAN can choose the wrong magnetic order, or give one to a crystal that really has none."], "caution": "Some of these results are doubtful; see the notes after them.", "values": {"electron_mass_mₑ": 9.5, "electron_masses_by_direction_mₑ": {"in the ab plane": 7.0, "along c": 30}, "electron_density_of_states_mass_mₑ": 17, "effective_density_of_conduction_states_at_300_K_per_cm3": 1.8e+21, "distance_to_the_next_conduction_band_of_its_spin_eV": 0.0, "hole_mass_mₑ": 10, "hole_masses_by_direction_mₑ": {"in the ab plane": 7.1, "along c": "over 50"}, "hole_density_of_states_mass_mₑ": 13, "effective_density_of_valence_states_at_300_K_per_cm3": 1.2e+21, "distance_to_the_next_valence_band_of_its_spin_eV": 0.0}, "structure": {"cell": {"a": 4.765, "c": 9.585}, "sites": [["Hf", "2a", 0, 0, 0], ["Sn", "2a", 0, 0, 0.3367], ["Mo", "2a", 0, 0, 0.6702], ["O", "4c", 0.1929, 0.1929, 0.5058], ["O", "4c", 0.1963, 0.1963, 0.8353], ["O", "4c", 0.2019, 0.2019, 0.1706]], "relaxed_in": "r²SCAN", "starting_structure": "a calculated one from the Alexandria database"}, "ground_state": {"method": "r²SCAN", "program": "dft", "energy_above_hull_meV_per_atom": 97, "magnetic_order": "antiferromagnetic"}, "notes_on_the_results": {"notes": ["Holes: 7.14 mₑ in the ab plane and 61 along c, with a harmonic mean of 10.1. Their density-of-states mass, with all bands and valleys, is 13.1 mₑ. Two bands of one spin meet at the edge.", "The gap of these bands, 0.46 eV, is well under HSE06's, 1.86, but HSE06 can overstate the gaps of such compounds, so either may be the nearer.", "The real crystal may be a metal, without these band edges.", "The magnetic cell is twice as large as the crystal's primitive cell. That folds the bands, so the next band can be the same one, brought from another wavevector.", "The remaining notes are on the crystal's structure and ground state.", "Without a U, the gap in r²SCAN of a compound with moments on an open d shell can be several times too narrow."]}, "run_times": {"this_property": ["r²SCAN single point with band energies, 6 runs (36 atoms, 100 k-points, spin-polarised): from 30 s (bands at 2 k-points) to 6.8 min (bands at 320 k-points) on 16 vCPUs (AMD EPYC), summing to 19 min.", "BoltzTraP2, band interpolation and Boltzmann transport (36 atoms, 8 bands, 161 irreducible k-points): 3 s on 4 vCPUs (AMD EPYC).", "Together these used 5.0 vCPU-hours."]}}